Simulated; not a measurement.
{"formula": "Y3ZrO6", "space_group": "R-3", "property": "surface energy and band edges", "of": {"face": "(2 1 -3 4)", "termination": "Y, with YO2 at 0.15 Å, Y at 0.28 Å and Zr2O8 at 0.56 Å beneath it as cut"}, "method": {"name": "r²SCAN on a slab, with HSE06 for the band edges that are marked so", "program": "dft", "known_error": "In our tests on ten faces, ionisation energies were on average 0.4 eV off in HSE06 and 0.8 in r²SCAN, and up to 1.1 and 1.7 too low (MgO), and seven faces' affinities 0.3 and 0.4 eV off on average, and up to 0.9 and 1.2; the surface energy is untested."}, "notes": ["The band edges given are the crystal's own.", "The surface stress is rough: in our test on one face of a metal, it went from 0.8 to 1.9 N/m with the mesh and the thickness.", "The cut breaks 11.5 Y–O (2.23 to 2.36 Å) and 2.9 Zr–O (2.09 to 2.25 Å) bonds per nm², for the two new faces together.", "The slab is bare and stoichiometric. A learned potential (PET-OMat) chose its cut and starting positions, from which r²SCAN relaxed it, with its middle held. A reconstruction may have been missed."], "caution": "Some of these results are doubtful; see the notes after them.", "structure": {"cell": {"a": 9.476, "c": 11.17}, "sites": [["Y", "18f", 0.0368, 0.256, 0.2166], ["Zr", "3a", 0, 0, 0], ["Zr", "3b", 0, 0, 0.5], ["O", "18f", 0.0289, 0.2278, 0.4151], ["O", "18f", 0.032, 0.1871, 0.8849]], "relaxed_in": "r²SCAN", "starting_structure": "a calculated one from the Alexandria database", "slab": {"atoms": 160, "thickness_A": 16.6, "surface_cell": {"a": 6.62, "b": 21.09, "gamma": 89.1}}}, "values": {"surface_energy_J_per_m2": null, "ionisation_energy_eV": 3.02, "electron_affinity_eV": 2.84, "ionisation_energy_hse06_eV": 3.07, "electron_affinity_hse06_eV": 2.62, "work_function_eV": 2.78, "gap_at_face_eV": 0.0, "tensile_surface_stress_averaged_over_directions_N_per_m": 0.9, "outer_atoms_move_out_from_slab_middle_A": {"Y": -0.21}}, "ground_state": {"method": "r²SCAN", "program": "dft", "energy_above_hull_meV_per_atom": 88, "magnetic_order": "none"}, "notes_on_the_results": {"notes": ["Relaxed in a learned potential, the crystal would itself distort in this face's cell. That may have lowered the surface energy by up to 0.11 J/m², so it isn't given as a value. The slab's free planes may have distorted too, so its other values are less sure.", "The face has states of its own at the Fermi level. Moments or a larger reconstruction could open a gap and lower the energy.", "HSE06 was run on a mesh that is coarse for a slab with no gap, so its band edges are less sure.", "The remaining notes are on the crystal's structure and ground state.", "In r²SCAN, a gap as narrow as this crystal's is often half the real one, or less."]}, "run_times": {"this_property": ["The learned potential PET-OMat, first guess at the structure, which DFT may not use (20 atoms): 12 s on 4 vCPUs (AMD EPYC).", "The learned potential PET-OMat, screening and relaxations of candidate slabs, 4 runs (at most 128 atoms): from 87 s (1 face) to 6.4 min (14 faces) on 16 vCPUs (Intel Xeon), summing to 12 min.", "r²SCAN relaxation in a fixed cell, 10 runs (cell with vacuum): from 88 s (60 atoms, 24 k-points, 6 steps) to 9.1 min (100 atoms, 24 k-points, 9 steps) on 16 vCPUs, summing to 37 min.", "r²SCAN single point, 21 runs: from 13 s (60 atoms, 6 k-points, cell with vacuum) to 10 min (100 atoms, 54 k-points, cell with vacuum) on 16 vCPUs, summing to 60 min.", "r²SCAN single point, 2 runs (20 atoms, 120 k-points): 36 to 39 s each on 4 vCPUs (Intel Xeon).", "HSE06 single point with band energies (20 atoms, 54 k-points, bands at 2 k-points): 30 s on 16 vCPUs (Intel Xeon).", "r²SCAN single point with band energies, 2 runs (20 atoms, bands at 1 k-point): 12 s (54 k-points) and 12 s (81 k-points) on 4 vCPUs (AMD EPYC).", "r²SCAN single point with band energies, 2 runs (bands at 17 k-points, cell with vacuum): 2.1 min (120 atoms, 10 k-points) and 2.2 min (100 atoms, 15 k-points) on 16 vCPUs.", "HSE06 single point, 4 runs (cell with vacuum): from 3.3 min (60 atoms, 6 k-points) to 10 min (80 atoms, 6 k-points) on 16 vCPUs (Intel Xeon), summing to 28 min.", "Together these used 38 vCPU-hours.", "These runs were for 5 cuts of its faces together."]}}